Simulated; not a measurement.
{"formula": "Ge(TeO3)2", "space_group": "P2_1/c", "property": "doping limits", "method": {"name": "r²SCAN supercells of the charged native defects, at one k-point, corrected for their size, and set against HSE06's band edges", "program": "VASP 6.6.1, with our DFT code for the band edges and the permittivity, and pydefect 0.10.1 for the correction", "known_error": "Where two crystals' limits differed by 0.75 eV or more, the one with the lower value had reached the higher measured carrier density in 26 of 26 p-type pairs, mostly against three oxides, and 36 of 47 n-type ones, and in wide gaps the limits can be too hopeful by 0.7 eV or more."}, "notes": ["The limits are from vacancies of Ge, Te and O; the vacancy of a whole TeO₃ ion; interstitial Ge, Te and O; the antisites O on Te, O on Ge, Te on O, Te on Ge, Ge on O and Ge on Te. Net charges are in brackets, with any spin. With its electrons paired, each is taken at its usual charges, or, if it has none, at growing charges of both signs, up to one that is too great for it, and beyond 4 only as far as its ions' full charges lead. Unpaired electrons are tried where one of those states has a level for them. A listed state needn't be the defect's stable one anywhere in the gap, and at a high charge may include carriers that the host traps beside it. No molecular ion was calculated as an interstitial. The supercell has 72 atoms, and its images lie 10.5 Å apart. There, at one mean-value k-point, away from Γ, VASP relaxed 134 defect structures with PBEsol, and then, with r²SCAN, each defect's best at each charge that it held. A relaxation stops, often at its first step in the second functional, once it is predicted to gain under 4 meV more in the first or 8 meV in the second, and that gain is counted. One that runs out of steps may have up to 50 meV left. The size correction (after Kumagai and Oba) uses a static permittivity of 7.6 to 9.2 by axis.", "A limit is the Fermi level at which the first of these native defects costs nothing, and says nothing of whether a dopant dissolves or is shallow.", "The remaining notes are on the crystal's structure and ground state.", "The gap in r²SCAN is typically 20 to 30% too narrow, by our tests."], "caution": "Some of these results are doubtful; see the notes after them.", "structure": {"cell": {"a": 5.249, "b": 7.129, "c": 8.955, "beta": 124.51}, "sites": [["Ge", "2a", 0, 0, 0], ["Te", "4e", 0.3, 0.1565, 0.7804], ["O", "4e", 0.1867, 0.0877, 0.2383], ["O", "4e", 0.2742, 0.7076, 0.588], ["O", "4e", 0.2882, 0.1477, 0.9887]], "relaxed_in": "r²SCAN", "starting_structure": "a measured one from the Crystallography Open Database"}, "values": {"host_band_gap_eV": 5.38, "p_type_limit_above_valence_band_eV": 1.78, "n_type_limit_below_conduction_band_eV": 0.97, "growth_for_these_limits": "the best for each doping"}, "ground_state": {"method": "r²SCAN", "program": "our DFT code", "energy_above_hull_meV_per_atom": 0, "magnetic_order": "none"}, "notes_on_the_results": {"notes": ["Aligned by the mean electrostatic potential, HSE06's valence-band top lies 0.62 eV below r²SCAN's, and its conduction-band bottom 0.30 eV above r²SCAN's, whose gap is 4.46 eV with the supercell's settings. These values leave out spin–orbit coupling, which narrows the ground state's gap by 0.09 eV. The chemical potentials are bounded by the crystal's competing phases, calculated in our DFT code with r²SCAN at 0 K, and by O₂ at 1000 K and 1 bar, with free energies from CODATA and the NIST-JANAF tables. Any lower form of its own formula is ignored.", "p-type limit: 1.78 eV, counted from the valence-band top into the gap. With the Fermi level there, Te on Ge (2+) costs nothing. This is in the growth that favours p-type doping most, with chemical potentials, counted from the elements at 0 K, of −3.25 eV for Ge, −1.03 eV for Te and −1.10 eV for O, in equilibrium with O₂ gas at 1000 K and 1 bar and solid GeO₂ from the Materials Project.", "In that growth, with the Fermi level at the valence-band top, the formation energies, in the order in which the donors would pin it, are −3.55 eV for Te on Ge (2+), −2.29 eV for the O vacancy (2+), −3.52 eV for interstitial Te (4+), −2.40 eV for interstitial Te (3+, spin 1/2), −1.58 eV for the TeO₃ vacancy (2+), −4.29 eV for Te on O (6+), −2.76 eV for Te on O (4+), −0.64 eV for Te on Ge (+, spin 1/2), −3.17 eV for Te on O (5+, spin 1/2), −1.73 eV for Te on O (3+, spin 1/2), −1.84 eV for Ge on O (4+), −1.40 eV for interstitial Ge (4+), −1.86 eV for Ge on O (6+), −0.35 eV for Te on O (2+), −0.88 eV for Ge on O (5+, spin 1/2), −0.15 eV for the O vacancy (+, spin 1/2), −0.42 eV for interstitial Ge (3+, spin 1/2), −0.24 eV for interstitial Ge (2+), −0.06 eV for Ge on O (3+, spin 1/2), 1.17 eV for Ge on O (2+), 1.80 eV for the TeO₃ vacancy (+, spin 1/2), 5.55 eV for O on Te (3+, spin 1/2), 2.48 eV for interstitial Ge (+, spin 1/2), 2.53 eV for Te on O (+, spin 1/2), 6.02 eV for O on Te (2+), 6.85 eV for O on Ge (2+), 4.81 eV for Ge on O (+, spin 1/2) and 7.48 eV for O on Ge (+, spin 1/2). Where a defect costs more at a greater charge, by these energies it never takes that charge with the Fermi level in the gap. For a lower form of Te on O (6+) and a lower form of Ge on O (6+) there is only a rough estimate from PBEsol, by which each would pin the Fermi level later. Te on Ge (2+) has 6 O at 1.92 Å, where Ge had 6 O at 1.89 Å.", "n-type limit: 0.97 eV, counted from the conduction-band bottom into the gap. With the Fermi level there, the Ge vacancy (4−) costs nothing. This is in the growth that favours n-type doping most, with chemical potentials, counted from the elements at 0 K, of −2.22 eV for Ge, 0.00 eV for Te and −1.61 eV for O, in equilibrium with elemental Te and solid GeO₂ from the Materials Project.", "In that growth, with the Fermi level at the conduction-band bottom, the formation energies, in the order in which the acceptors would pin it, are −3.88 eV for the Ge vacancy (4−), −3.08 eV for the Te vacancy (4−), −1.40 eV for interstitial O (2−), −3.89 eV for O on Ge (6−), −1.24 eV for Ge on Te (2−), −2.39 eV for O on Ge (5−, spin 1/2), −1.36 eV for the Ge vacancy (3−, spin 1/2), −0.89 eV for O on Ge (4−), −0.82 eV for O on Te (4−), −0.57 eV for the Te vacancy (3−, spin 1/2), 0.08 eV for Te on O (4−), 0.35 eV for O on Te (3−, spin 1/2), 0.15 eV for Ge on Te (−, spin 1/2), 0.48 eV for Te on O (3−, spin 1/2), 0.64 eV for O on Ge (3−, spin 1/2), 0.77 eV for Te on O (2−), 2.54 eV for Ge on O (5−, spin 1/2), 2.25 eV for Ge on O (4−), 0.93 eV for interstitial O (−, spin 1/2), 3.11 eV for Ge on O (3−, spin 1/2), 2.62 eV for O on Te (2−), 3.04 eV for O on Ge (2−), 3.14 eV for Ge on O (2−), 2.09 eV for Te on O (−, spin 1/2), 4.27 eV for Ge on O (−, spin 1/2), 4.94 eV for O on Te (−, spin 1/2) and 6.33 eV for O on Ge (−, spin 1/2). Where a defect costs more at a greater charge, by these energies it never takes that charge with the Fermi level in the gap. For O on Te (6−) there is only a rough estimate from PBEsol, by which it would pin the Fermi level later. Around the Ge vacancy (4−), its 6 nearest O (at first 1.89 Å away) move by 0.2 to 0.4 Å outwards.", "HSE06 often falls short in a gap this wide. DD-RSH-CAM, a hybrid whose exact exchange follows the crystal's screening in r²SCAN, puts the band edges 6.8 eV apart, by our DFT code and without spin–orbit coupling. In oxides that is often 0.5 eV or more too wide. With its edges in place of HSE06's, the same defects would give a p-type limit of 2.72 eV and an n-type limit of 1.47 eV. In our tests on four oxides and nitrides, published n-type limits lay within about 0.2 eV of DD-RSH-CAM's, and three p-type ones between the two hybrids'.", "Interstitial Te (6+), interstitial Te (5+), O on Te (4+), O on Te (+) and O on Ge (4+) are left out, since each doesn't hold that charge here, and takes electrons from the valence band or from distant atoms. Whether a defect holds a charge was tested only in PBEsol or r²SCAN, so a state that is left out might be held with the Fermi level between r²SCAN's band edge and HSE06's."]}, "run_times": {"this_property": ["Our DFT code, r²SCAN single point (18 atoms, 36 k-points): 9 s on 4 vCPUs (AMD EPYC).", "Our DFT code, HSE06 single point with band energies (18 atoms, 24 k-points, bands at 4 k-points): 73 s on 16 vCPUs (AMD EPYC).", "Our DFT code, r²SCAN single point with band energies (18 atoms, 64 k-points, bands at 4 k-points): 19 s on 4 vCPUs (AMD EPYC).", "Our DFT code, r²SCAN DFPT Γ-point phonons, permittivity and Born charges with their ground state (18 atoms, 36 k-points, further k-points of its own for the field's response): 38 s on 16 vCPUs (AMD EPYC).", "pydefect, finite-size charge corrections, 189 runs: 1 to 4 s each on 4 vCPUs, summing to 7.6 min.", "Our DFT code, r²SCAN DFPT permittivity and Born charges with their ground state (18 atoms, 36 k-points, further k-points of its own for the field's response): 12 s on 16 vCPUs (AMD EPYC).", "Our DFT code, RPA@r²SCAN dielectric matrix at one q-point with its ground state (18 atoms, 2 k-points, 1,152 empty bands, 150 eV screening cutoff): 29 s on 16 vCPUs (AMD EPYC).", "Our DFT code, DD-RSH-CAM single point (18 atoms, 24 k-points): 55 s on 16 vCPUs (AMD EPYC).", "Our DFT code, DD-RSH-CAM's screened stand-in single point with band energies (18 atoms, 24 k-points, bands at 4 k-points): 1.9 min on 16 vCPUs (AMD EPYC).", "Its runs, timed or not, include those on the perfect crystal, and any on an element, but not those behind its hull of competing phases."]}}